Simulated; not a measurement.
{"formula": "C7H12AgN5S3", "space_group": "P-1", "property": "refractive index and optical absorption", "method": {"name": "r²SCAN+rVV10 by independent particles, moved to HSE06's gap, without excitons, local fields, phonons or spin–orbit coupling", "program": "dft", "known_error": "In our tests on three crystals of molecules or rare-gas atoms the refractive index was 6 to 9% too high, partly because their relaxed cells are denser than the measured ones."}, "notes": ["Local fields, which are strong in a molecule or a molecular ion, would lower the index most along its bonds, and can halve the birefringence.", "The onsets rest on HSE06's gap, which is too narrow in such crystals, and leave out excitons, which lower a real edge and so take back much of that error, or reverse it. In our two tests, that gap lay 0.3 and 0.4 eV above the measured edge of absorption.", "Coordinates of k are in the reciprocal axes of the conventional cell.", "The remaining notes are on the crystal's structure and ground state.", "r²SCAN+rVV10 puts Cu's and Ag's filled d levels too high, so such a compound's gap is typically 0.6 to 1.1 eV too narrow, and can close."], "structure": {"cell": {"a": 5.669, "b": 8.742, "c": 11.69, "alpha": 91.95, "beta": 96.66, "gamma": 102.16}, "sites": [["Ag", "2i", 0.0571, 0.4411, 0.3539], ["C", "2i", 0.0711, 0.223, 0.0393], ["C", "2i", 0.0672, 0.2107, 0.584], ["C", "2i", 0.0757, 0.9958, 0.3052], ["C", "2i", 0.083, 0.6679, 0.1229], ["C", "2i", 0.2775, 0.9806, 0.4015], ["C", "2i", 0.2776, 0.3392, 0.9945], ["C", "2i", 0.3935, 0.8684, 0.8075], ["N", "2i", 0.1197, 0.137, 0.6783], ["N", "2i", 0.1312, 0.7835, 0.0516], ["N", "2i", 0.1448, 0.4146, 0.9061], ["N", "2i", 0.1517, 0.8598, 0.4699], ["N", "2i", 0.4048, 0.9844, 0.8635], ["H", "2i", 0.0181, 0.1067, 0.3157], ["H", "2i", 0.0288, 0.2667, 0.1217], ["H", "2i", 0.1138, 0.108, 0.0498], ["H", "2i", 0.1314, 0.9862, 0.2197], ["H", "2i", 0.2266, 0.4918, 0.8524], ["H", "2i", 0.2368, 0.8075, 0.5337], ["H", "2i", 0.2822, 0.165, 0.7289], ["H", "2i", 0.2968, 0.8579, 0.0562], ["H", "2i", 0.3459, 0.0909, 0.4527], ["H", "2i", 0.3753, 0.4239, 0.0632], ["H", "2i", 0.4037, 0.2802, 0.956], ["H", "2i", 0.4274, 0.9421, 0.3667], ["S", "2i", 0.2556, 0.37, 0.5395], ["S", "2i", 0.286, 0.6316, 0.2324], ["S", "2i", 0.386, 0.708, 0.7277]], "relaxed_in": "r²SCAN+rVV10", "starting_structure": "a measured one from the Crystallography Open Database"}, "values": {"refractive_index_at_long_wavelengths": 1.9, "electronic_permittivity": 3.62, "refractive_index_at_589_nm": 1.95, "refractive_index_at_589_nm_by_polarisation": {"at 30° from a": 1.84, "at 33° from c": 1.98, "at 36° from b": 2.03}, "birefringence_at_long_wavelengths": 0.178, "birefringence_at_589_nm": 0.2, "abbe_number": 25, "onset_of_direct_absorption_at_1_per_μm_eV": 4.7, "onset_above_band_gap_eV": 0.13, "onset_of_direct_absorption_at_10_per_μm_eV": 4.96, "direct_absorption_at_589_nm_per_μm": 0, "efficiency_of_an_ideal_solar_cell_0.5_μm_thick_by_direct_absorption_percent": 0.0}, "ground_state": {"method": "r²SCAN+rVV10", "program": "dft", "energy_above_hull_meV_per_atom": 133, "magnetic_order": "none"}, "notes_on_the_results": {"notes": ["Every transition is moved up by 0.90 eV, which makes the least direct gap 4.69 eV, as in HSE06. The band gap in HSE06 is 4.57 eV, and without phonons nothing is absorbed between the two.", "The transition across r²SCAN+rVV10's least direct gap, at a point near k = (−0.39, 0.15, 0.16), is weak: its Kane energy 2|p|²/m is 0.19 eV, as a mean over polarisations. The first transition at that point whose mean Kane energy is 1 eV or more lies 0.56 eV higher.", "Some polarisation reaches 1 per μm at 4.69 eV, and at 4.86 eV all of them do, a spread of 0.17 eV. The first polarisation lies at 27° from b and the last at 24° from c, 87° apart.", "Up to 12 eV, the mean ε₂, smoothed by 0.1 eV, has peaks of 4.8 at 5.8 eV and 2.9 at 7.3 eV."]}, "run_times": {"this_property": ["HSE06 single point with band energies (56 atoms, 12 k-points, bands at 6 k-points): 40 s on 32 vCPUs (AMD EPYC).", "r²SCAN+rVV10 single point with independent-particle optics (56 atoms, 30 k-points, 238 bands, k·p interpolation between the k-points): 36 s on 16 vCPUs (AMD EPYC).", "r²SCAN+rVV10 single point with independent-particle optics (56 atoms, 30 k-points, 1 k-point for the optics, 85 empty bands): 34 s on 16 vCPUs (Intel Xeon).", "Together these used 40 vCPU-minutes."]}}